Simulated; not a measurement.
{"formula": "BaCuScSe3", "space_group": "P2_1/m", "property": "effective masses", "method": {"name": "r²SCAN+rVV10 without spin–orbit coupling or phonons, as the bare bands' conductivity masses, averaged over each edge's carriers at 300 K", "program": "The DFT code and BoltzTraP2 26.3.1"}, "notes": ["A carrier's mass is the harmonic mean over directions.", "The distance to the next band is the least at one k-point, among the states within 0.1 eV of the edge.", "Coordinates of k are in the reciprocal axes of the conventional cell.", "The remaining notes are on the crystal's structure and ground state.", "r²SCAN+rVV10 puts Cu's and Ag's filled d levels too high, so such a compound's gap is typically 0.6 to 1.1 eV too narrow, and can close."], "caution": "Some of these results are doubtful; see the notes after them.", "structure": {"cell": {"a": 8.451, "b": 4.032, "c": 9.115, "beta": 107.44}, "sites": [["Ba", "2e", 0.2074, 0.25, 0.2523], ["Cu", "2e", 0.0791, 0.25, 0.5897], ["Sc", "2e", 0.6779, 0.25, 0.155], ["Se", "2e", 0.1117, 0.25, 0.8658], ["Se", "2e", 0.5411, 0.25, 0.8435], ["Se", "2e", 0.7726, 0.25, 0.4621]], "relaxed_in": "r²SCAN+rVV10", "starting_structure": "a calculated one from the Open Quantum Materials Database"}, "values": {"electron_mass_mₑ": 0.58, "electron_masses_by_direction_mₑ": {"along b": 0.33, "at 3° from a": 0.51, "at 3° from the normal to the ab plane": 10}, "electron_density_of_states_mass_mₑ": 0.97, "effective_density_of_conduction_states_at_300_K_per_cm3": 2.4e+19, "conduction_bottom_at": "zone-boundary point k = (0, 0, 0.5)", "distance_to_the_next_conduction_band_eV": 0.4, "hole_mass_mₑ": 0.95, "hole_masses_by_direction_mₑ": {"along b": 0.39, "at 11° from [101]": 1.9, "at 6° from [10−1]": 8.6}, "hole_density_of_states_mass_mₑ": 1.5, "effective_density_of_valence_states_at_300_K_per_cm3": 4.5e+19, "valence_top_at": "Γ", "distance_to_the_next_valence_band_eV": 0.21}, "ground_state": {"method": "r²SCAN+rVV10", "program": "dft", "energy_above_hull_meV_per_atom": 27, "magnetic_order": "none"}, "notes_on_the_results": {"notes": ["HSE06 puts the conduction bottom at Γ, so the electrons' masses may differ from these.", "The gap of these bands, 0.57 eV, is well under HSE06's with spin–orbit coupling, 1.22, so their edges may be other states than the real ones, or have other shapes.", "The remaining notes are on the crystal's structure and ground state.", "The crystal lies 27 meV per atom above another structure of this formula, one from OQMD in space group Cmcm."], "on_the_method": {"known_error": "These bands' gap is far from HSE06's, which our tests don't cover, and a light band's mass can then be off by a factor of two or more."}}, "run_times": {"this_property": ["r²SCAN+rVV10 single point with band energies, 5 runs (12 atoms, 72 k-points): from 11 s (bands at 145 k-points) to 22 s (bands at 320 k-points) on 16 vCPUs (AMD EPYC), summing to 90 s.", "r²SCAN+rVV10 single point with band energies (12 atoms, 72 k-points, bands at 14 k-points): 16 s on 4 vCPUs (AMD EPYC).", "BoltzTraP2, band interpolation and Boltzmann transport (12 atoms, 4 bands, 436 irreducible k-points): 23 s on 4 vCPUs (AMD EPYC).", "Together these used 27 vCPU-minutes."]}}